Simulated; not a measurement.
{"formula": "Mn22NiC6", "space_group": "Fm-3m", "property": "a calculation that gave no result", "of": {"calculation": "magnetocrystalline anisotropy", "settings": {"functional": "r2SCAN", "self-consistent": false}}, "method": {"name": "magnetocrystalline anisotropy, for the crystal as relaxed in r²SCAN", "program": "dft"}, "notes": ["The remaining notes are on the crystal's structure and ground state.", "A non-collinear magnetic order, of which none was calculated, may be lower.", "r²SCAN can give a metal moments that are too large, or that the real one lacks, and can choose the wrong order.", "r²SCAN's large moments on Mn made several metals' volumes over 5% too large in our tests."], "caution": "The crystal's structure or ground state is in some doubt; see the notes after the results.", "structure": {"cell": {"a": 10.694}, "sites": [["Mn", "8c", 0.25, 0.25, 0.25], ["Mn", "32f", 0.383, 0.383, 0.383], ["Mn", "48h", 0, 0.1682, 0.1682], ["Ni", "4a", 0, 0, 0], ["C", "24e", 0.2829, 0, 0]], "relaxed_in": "r²SCAN", "starting_structure": "a calculated one from the Alexandria database"}, "ground_state": {"method": "r²SCAN", "program": "dft", "energy_above_hull_meV_per_atom": 76, "magnetic_order": "antiferromagnetic"}, "notes_on_the_results": {"notes": ["The anisotropy is not settled, since the spins' response to spin–orbit coupling comes out unstable. An unstable response may be the method's fault, or the calculated collinear order may be no minimum.", "The remaining notes are on the crystal's structure and ground state.", "In its magnetic order, a distortion strains the crystal by up to 1.0% and shifts atoms by up to 0.08 Å, which is averaged out in the structure that is given."]}, "run_times": {"this_calculation": ["r²SCAN single point with force-theorem magnetic anisotropy, stopped by an error, 2 runs (29 atoms, 5×5×5 k-mesh, spin-polarised): 15 to 16 min each on 16 vCPUs (Intel Xeon).", "r²SCAN single point with force-theorem magnetic anisotropy, stopped by an error (29 atoms, 5×5×5 k-mesh, spin-polarised): 26 min on 32 vCPUs (Intel Xeon).", "Together these used 22 vCPU-hours."]}}